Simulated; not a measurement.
{"formula": "SrCaSn", "space_group": "Pnma", "property": "lattice thermal conductivity", "of": {"temperature_K": 300}, "method": {"name": "the phonons' Boltzmann equation with three-phonon, four-phonon and isotope scattering, and wave-like tunnelling between branches, on forces from r²SCAN", "program": "The DFT code, phono3py 4.13 and FourPhonon 1.3, with our own scripts for the force constants", "known_error": "In our test of r²SCAN near 300 K on 44 crystals that are bonded in three dimensions, it lay typically 13% above single crystals' measured values and 50% above polycrystals', and one in ten was off by a factor of 2."}, "notes": ["The conductivity is a mean over directions, for the perfect lattice as it is at 0 K, whether or not that survives to this temperature.", "The force constants were fitted to the forces in 118 randomly displaced supercells, with Born charges found by perturbation theory with r²SCAN.", "The strongest bonds set the cubic forces' share, which says little of a loosely held atom.", "The carriers' medians are weighted by the heat that each mode carries, and that of the free path needn't be the product of the other two. These medians follow whichever modes still carry the heat, so more scattering can raise them.", "Branches are counted from the lowest at each wavevector.", "The phonons' mesh has 637 wavevectors, and a listed mode's share of the heat is that of all its equivalent wavevectors together. The modes nearest Γ also stand for the longer waves that the mesh misses, so their shares, and those of the lowest frequencies, depend on the mesh.", "Tunnelling between branches is in the conductivity, and is left out of the shares of the heat and of the medians.", "The grains' walls are taken to scatter every phonon. The values by axis within one grain have the bulk crystal's tunnelling.", "Wavevectors q are in the reciprocal axes of the conventional cell.", "The values leave out spin–orbit coupling."], "values": {"conductivity_W_per_m_K": 2.0, "conductivity_by_axis_W_per_m_K": {"a": 1.9, "b": 2.2, "c": 2.0}, "isotopically_pure_conductivity_W_per_m_K": 2.0, "conductivity_in_100_nm_grains_W_per_m_K": 1.5, "conductivity_by_axis_within_one_100_nm_grain_W_per_m_K": {"a": 1.4, "b": 1.7, "c": 1.5}, "frequency_below_which_heat_is_carried_in_100_nm_grains_cm-1": {"50%": 49, "90%": 86}, "percent_of_heat_by_the_lowest_three_branches_in_100_nm_grains": 63, "lattice_thermal_diffusivity_mm2_per_s": 1.8, "isochoric_heat_capacity_MJ_per_m3_K": 1.15, "heat_carriers": {"median_free_path_nm": 25, "median_speed_km_per_s": 1.9, "median_lifetime_ps": 13, "percent_of_heat_capacity_that_carries_half_the_heat": 1.8}, "frequency_below_which_heat_is_carried_cm-1": {"50%": 44, "90%": 79}, "percent_of_heat_by_frequency_cm-1": {"0 to 20": 15, "20 to 30": 13, "30 to 40": 15, "40 to 50": 17, "50 to 60": 16, "60 to 70": 10, "70 to 80": 4, "80 to 90": 4, "90 to 100": 2, "over 100": 3}, "percent_of_heat_by_branch": {"1": 23, "2": 19, "3": 28, "4": 7, "5": 5, "6": 3, "7 to 36": 15}, "modes_that_carry_the_most_heat": [{"branch": 3, "at": "q = (0, 0, 1/7)", "equivalent_wavevectors": 2, "frequency_cm-1": 19, "speed_km_per_s": 3.7, "lifetime_ps": 70, "percent_of_heat": 2.6}, {"branch": 3, "at": "q = (1/7, 1/13, 1/7)", "equivalent_wavevectors": 8, "frequency_cm-1": 35, "speed_km_per_s": 3.7, "lifetime_ps": 17, "percent_of_heat": 2.2}, {"branch": 3, "at": "q = (1/7, 0, 0)", "equivalent_wavevectors": 2, "frequency_cm-1": 20, "speed_km_per_s": 3.5, "lifetime_ps": 47, "percent_of_heat": 2.0}, {"branch": 3, "at": "q = (0, 1/13, 0)", "equivalent_wavevectors": 2, "frequency_cm-1": 19, "speed_km_per_s": 3.8, "lifetime_ps": 45, "percent_of_heat": 1.8}, {"branch": 3, "at": "q = (1/7, 0, 1/7)", "equivalent_wavevectors": 4, "frequency_cm-1": 27, "speed_km_per_s": 3.5, "lifetime_ps": 27, "percent_of_heat": 1.7}, {"branch": 3, "at": "q = (0, 1/13, 1/7)", "equivalent_wavevectors": 4, "frequency_cm-1": 29, "speed_km_per_s": 3.9, "lifetime_ps": 22, "percent_of_heat": 1.6}, {"branch": 1, "at": "q = (1/7, 1/13, 0)", "equivalent_wavevectors": 4, "frequency_cm-1": 16, "speed_km_per_s": 2.1, "lifetime_ps": 60, "percent_of_heat": 1.4}, {"branch": 3, "at": "q = (1/7, 2/13, 1/7)", "equivalent_wavevectors": 8, "frequency_cm-1": 49, "speed_km_per_s": 3.4, "lifetime_ps": 14, "percent_of_heat": 1.3}], "heat_capacity_weighted_anharmonic_linewidth_percent_of_frequency": 1.3, "cubic_forces_at_classical_thermal_displacements_percent_of_harmonic": 18, "four_phonon_percent_of_heat_carrying_phonons_scattering": 12, "tunnelling_percent_of_conductivity": 5}, "structure": {"cell": {"a": 8.455, "b": 5.17, "c": 9.609}, "sites": [["Sr", "4c", 0.0211, 0.25, 0.1821], ["Ca", "4c", 0.1488, 0.25, 0.5714], ["Sn", "4c", 0.2652, 0.25, 0.8916]], "relaxed_in": "r²SCAN", "starting_structure": "a measured one from the Crystallography Open Database"}, "ground_state": {"method": "r²SCAN", "program": "dft", "energy_above_hull_meV_per_atom": 0, "magnetic_order": "none"}, "notes_on_the_results": {"notes": ["The conductivity would be 15% higher without four-phonon scattering, and unchanged in the relaxation-time approximation.", "Our own correction for the longest sound waves, which phono3py's mesh samples poorly, gives 9% of the conductivity.", "Tunnelling isn't calculated again for the mean values without four-phonon scattering, with one isotope of each element and in grains, but is held at 0.11 W/(m K).", "By the fitted force constants, the lowest optical mode at Γ is 64 cm⁻¹, moving the atoms mostly along b, with 69% of its kinetic energy on Sn and 22% on Sr; and the lowest mode of the waves that double the cell, at q = (0, 0, 1/2), is 38 cm⁻¹, moving the atoms mostly along a, with 51% of its kinetic energy on Sn, 35% on Sr and 14% on Ca. Under 40 cm⁻¹ the fit can be off by tens of cm⁻¹, and can hide a weak instability.", "A separate calculation of its harmonic spectrum, by frozen waves, found no imaginary mode at its own wavevectors.", "The remaining notes are on the crystal's structure and ground state.", "At its size, the gap in r²SCAN is typically 20 to 40% too narrow, by our tests, and can be under half the real one."]}, "run_times": {"this_property": ["Drawing of randomly displaced supercells: 1 s on 4 vCPUs (Intel Xeon).", "r²SCAN single point, 122 runs: from 10 s (48 atoms, 4 k-points) to 1.9 min (60 atoms, 8 k-points) on 16 vCPUs, summing to 43 min.", "r²SCAN DFPT permittivity and Born charges with their ground state (12 atoms, 90 k-points, further k-points of its own for the field's response): 88 s on 16 vCPUs (AMD EPYC).", "phono3py and FourPhonon, phonon Boltzmann transport with three-phonon scattering and randomly sampled four-phonon processes, after a fit of force constants to given forces (12 atoms, 637 three-phonon q-points): 2.4 min on 16 vCPUs (AMD EPYC).", "Together these used 12 vCPU-hours."]}}